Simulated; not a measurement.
{"formula": "MgIrSn", "space_group": "Pnma", "property": "electric field gradients and quadrupole couplings", "method": {"name": "r²SCAN", "program": "dft", "known_error": "These runs use's own PAW data, which differ from the ground state's."}, "notes": ["The gradients are for atoms at rest. Vzz is the tensor's principal value of largest size. A coupling is the size of eQVzz/h, for the isotope's tabulated quadrupole moment Q (Stone, IAEA, INDC(NDS)-0833, 2021).", "Spin–orbit coupling is left out, which can move the gradients at and beside Ir and Sn. In our tests it moved some heavy elements' by next to nothing, and Bi's in Bi₂Se₃ by over half."], "caution": "Some of these results are doubtful; see the notes after them.", "values": {"sites": {"Mg": {"Vzz_1e21_V_per_m2": 3.16, "asymmetry": 0.63, "isotope": "25Mg", "quadrupole_coupling_size_MHz": 15.2, "highest_NQR_line_MHz": 4.27}, "Ir": {"Vzz_1e21_V_per_m2": 8.59, "asymmetry": 0.53, "Vzz_axis": "at 54° to its shortest bond (to Sn)", "isotope": "191Ir", "quadrupole_coupling_size_MHz": 169, "highest_NQR_line_MHz": 88.5}, "Sn": {"Vzz_1e21_V_per_m2": 24.4, "asymmetry": 0.61}}}, "structure": {"cell": {"a": 8.741, "b": 4.476, "c": 6.335}, "sites": [["Mg", "4c", 0.1248, 0.25, 0.2286], ["Ir", "4c", 0.3827, 0.25, 0.9816], ["Sn", "4c", 0.1554, 0.25, 0.7119]], "relaxed_in": "r²SCAN", "starting_structure": "a calculated one from the Alexandria database"}, "ground_state": {"method": "r²SCAN", "program": "dft", "energy_above_hull_meV_per_atom": 0, "magnetic_order": "none"}, "notes_on_the_results": {"notes": ["By Löwdin's projections in the DFT code, Ir's d orbitals hold 8.43 electrons, and dxy + dx²−y² − (dxz + dyz)/2 − dz² is −0.05, with z along the axis of Vzz. These counts move charge from anions to cations, so they compare only between sites with like neighbours, and to about 0.03 electron. A positive imbalance makes Vzz more positive, but uneven p orbitals, which aren't counted, often outweigh it.", "The gradient at Ir is less sure than the known error says.", "At Mg and Sn, a coarser mesh of k-points may change the gradient by up to a quarter, or by 0.04 × 10²¹ V/m² where it is small."]}, "run_times": {"this_property": ["r²SCAN single point with electric field gradients (12 atoms, 700 k-points): 1.9 min on 4 vCPUs (Intel Xeon).", "r²SCAN single point with electric field gradients on a coarser k-mesh as a check (12 atoms, 336 k-points): 28 s on 4 vCPUs (Intel Xeon).", "r²SCAN single point (12 atoms, 336 k-points): 37 s on 4 vCPUs (AMD EPYC).", "Together these used 12 vCPU-minutes."]}}